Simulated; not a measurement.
{"formula": "C14H9Cu2N5S2", "space_group": "P-1", "property": "Bader charges", "method": {"name": "r²SCAN+rVV10, with Bader's analysis of the density", "program": "our DFT code", "known_error": "In our tests on over 100 crystals, our DFT code's and VASP's mean charges of an element differed by 0.01 e in the median, and by about 0.3 e at most, in perchlorates, where our DFT code's match a calculation with all the electrons."}, "notes": ["Sites are numbered by element in the order of the structure's list, and are given only where an element's atoms differ by 0.05 e or more.", "A Bader charge is not an oxidation state: in a salt it's usually smaller, and in an alloy it also counts how the atoms share the space.", "Our own script averages the atoms' charges, and gives any maximum of the density on a bond between two like atoms of a non-metal or metalloid to those atoms.", "The remaining notes are on the crystal's structure and ground state.", "r²SCAN+rVV10 puts Cu's and Ag's filled d levels too high, so such a compound's gap is typically 0.6 to 1.1 eV too narrow, and can close."], "values": {"mean_charges_e": {"Cu": 0.71, "C": 0.28, "N": -1.35, "H": 0.12, "S": 0.12}, "charges_of_unlike_sites_e": {"C1": 0.53, "C2": 0.54, "C3": -0.01, "C4": -0.04, "C5": -0.03, "C6": 0.52, "C7": -0.03, "C8": 0.02, "C9": 0.0, "C10": 0.43, "C11": 0.55, "C12": 1.07, "C13": 0.01, "C14": 0.39, "N1": -1.32, "N2": -1.43, "N3": -1.34, "N4": -1.27, "N5": -1.38, "H1": 0.08, "H2": 0.05, "H3": 0.07, "H4": 0.06, "H5": 0.07, "H6": 0.11, "H7": 0.5, "H8": 0.09, "H9": 0.08}, "mean_basin_volumes_Å3": {"Cu": 13.7, "C": 10.0, "N": 15.2, "H": 5.5, "S": 23.9}}, "structure": {"cell": {"a": 8.702, "b": 8.656, "c": 9.191, "alpha": 82.03, "beta": 89.35, "gamma": 84.2}, "sites": [["Cu", "2i", 0.0414, 0.3605, 0.2803], ["Cu", "2i", 0.3473, 0.3199, 0.6749], ["C", "2i", 0.049, 0.8413, 0.4529], ["C", "2i", 0.1239, 0.3639, 0.9603], ["C", "2i", 0.1498, 0.91, 0.3521], ["C", "2i", 0.1779, 0.8591, 0.9714], ["C", "2i", 0.2136, 0.9867, 0.8735], ["C", "2i", 0.2465, 0.7457, 0.615], ["C", "2i", 0.2902, 0.7357, 0.0222], ["C", "2i", 0.3073, 0.8935, 0.385], ["C", "2i", 0.3547, 0.8097, 0.5205], ["C", "2i", 0.3658, 0.9884, 0.8253], ["C", "2i", 0.3827, 0.4832, 0.3601], ["C", "2i", 0.4203, 0.962, 0.2851], ["C", "2i", 0.4427, 0.7361, 0.9764], ["C", "2i", 0.4777, 0.8644, 0.8772], ["N", "2i", 0.0946, 0.7596, 0.5831], ["N", "2i", 0.1227, 0.3378, 0.0894], ["N", "2i", 0.3883, 0.0988, 0.1934], ["N", "2i", 0.4324, 0.0954, 0.7247], ["N", "2i", 0.4884, 0.5479, 0.3132], ["H", "2i", 0.0739, 0.148, 0.5706], ["H", "2i", 0.0602, 0.8527, 0.009], ["H", "2i", 0.1055, 0.974, 0.249], ["H", "2i", 0.1278, 0.0822, 0.8338], ["H", "2i", 0.2567, 0.6384, 0.0992], ["H", "2i", 0.2809, 0.6802, 0.7206], ["H", "2i", 0.2863, 0.1683, 0.185], ["H", "2i", 0.4753, 0.796, 0.5521], ["H", "2i", 0.4704, 0.3584, -0.0165], ["S", "2i", 0.1174, 0.3969, 0.7805], ["S", "2i", 0.2406, 0.3903, 0.4371]], "relaxed_in": "r²SCAN+rVV10", "starting_structure": "a measured one from the Crystallography Open Database"}, "ground_state": {"method": "r²SCAN+rVV10", "program": "our DFT code", "energy_above_hull_meV_per_atom": 213, "magnetic_order": "none"}, "notes_on_the_results": {"notes": ["The remaining notes are on the crystal's structure and ground state.", "Its volume ends 6% smaller than in the measured structure from which it began. The calculation leaves out thermal and zero-point expansion."]}, "run_times": {"this_property": ["Our DFT code, r²SCAN+rVV10 single point with Bader charges (64 atoms, 60 k-points): 61 s on 16 vCPUs (AMD EPYC)."]}}